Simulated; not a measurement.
{"formula": "BaTi2O5", "space_group": "Pnma", "property": "effective masses", "method": {"name": "r²SCAN without spin–orbit coupling or phonons, as the bare bands' conductivity masses, averaged over each edge's carriers at 300 K", "program": "The DFT code and BoltzTraP2 26.3.1"}, "notes": ["A carrier's mass is the harmonic mean over directions.", "The distance to the next band is the least at one k-point, among the states within 0.1 eV of the edge.", "Coordinates of k are in the reciprocal axes of the conventional cell.", "The remaining notes are on the crystal's structure and ground state.", "In a wide-gap oxide of Ti, V, Nb, Ta, Mo or W, the gap in r²SCAN is typically 0 to 15% below the measured edge of absorption, by our tests."], "caution": "Some of these results are doubtful; see the notes after them.", "values": {"electron_mass_mₑ": 2.2, "electron_masses_by_direction_mₑ": {"along b": 1.3, "along c": 2.2, "along a": 7.6}, "electron_density_of_states_mass_mₑ": 2.6, "effective_density_of_conduction_states_at_300_K_per_cm3": 1.1e+20, "conduction_bottom_at": "Γ", "distance_to_the_next_conduction_band_eV": 0.0, "hole_mass_mₑ": 5.2, "hole_masses_by_direction_mₑ": {"along b": 2.5, "along a": 9.2, "along c": 16}, "hole_density_of_states_mass_mₑ": 13, "effective_density_of_valence_states_at_300_K_per_cm3": 1.1e+21, "valence_top_at": "near k = (0.39, 0.45, 0.28)", "distance_to_the_next_valence_band_eV": 0.0}, "structure": {"cell": {"a": 10.31, "b": 3.918, "c": 10.913}, "sites": [["Ba", "4c", 0.05, 0.25, 0.177], ["Ti", "4c", 0.1469, 0.25, 0.5923], ["Ti", "4c", 0.2662, 0.25, 0.8974], ["O", "4c", 0.0996, 0.25, 0.9247], ["O", "4c", 0.1991, 0.25, 0.4169], ["O", "4c", 0.2655, 0.25, 0.7201], ["O", "4c", 0.3258, 0.25, 0.0694], ["O", "4c", 0.4895, 0.25, 0.8507]], "relaxed_in": "r²SCAN", "starting_structure": "a calculated one from the Materials Project"}, "ground_state": {"method": "r²SCAN", "program": "dft", "energy_above_hull_meV_per_atom": 1, "magnetic_order": "none"}, "notes_on_the_results": {"on_the_method": {"known_error": "We have no test on bands as narrow as its holes', whose masses depend strongly on the functional, and whose real carriers often hop as small polarons, while in our tests the electrons' masses of 12 semiconductors were 8% off HSE06's."}}, "run_times": {"this_property": ["r²SCAN single point with band energies, 5 runs (32 atoms, 24 k-points): from 15 s (bands at 32 k-points) to 74 s (bands at 320 k-points) on 16 vCPUs, summing to 4.5 min.", "r²SCAN single point with band energies, 2 runs (32 atoms, 24 k-points): 19 s (bands at 2 k-points) and 48 s (bands at 10 k-points) on 4 vCPUs.", "BoltzTraP2, band interpolation and Boltzmann transport (32 atoms, 13 bands, 451 irreducible k-points): 14 s on 4 vCPUs (AMD EPYC).", "Together these used 78 vCPU-minutes."]}}